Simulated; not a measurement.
{"compound": "W(C12H18)(CO)3", "formula": "C15H18O3W", "g_per_mol": 430.1, "ligands_with_charges_guessed_from_their_bond_lengths": {"C12H18": "Cc1c(C)c(C)c(C)c(C)c1C, bound by 6 C in the start", "CO": "[C-]#[O+], bound by 1 C in the start"}, "crystal": "This packing is hypothetical. The start is the measured structure of Cr(C12H18)(CO)3 (at 93 K, Le Maguères et al., 2001, doi:10.1021/om000658l; COD 4077189), with its Cr replaced by W. A real crystal of the compound, if there is one, may pack or join in another way, which would probably make it less volatile. As it's used here, it's in Pbca and is made of molecules, with 8 C15H18O3W in a primitive cell.", "method": "Plane-wave PAW DFT in VASP 6.6.1, at 520 eV, without spin–orbit coupling. rev-vdW-DF2 relaxed the crystal, with its cell and in its starting symmetry unless a mode at Γ proved clearly unstable, and the free molecule. r²SCAN-D4, r²SCAN+rVV10 and, in all but the dearest crystals, PBE0-D4 are single points on those structures. The compound is taken to stay this crystal and to evaporate whole: melting, other crystal forms, the loss of a ligand and decomposition weren't calculated, so a value doesn't show that it can be sublimed. Each molecule is in a cube that keeps it over 9 Å from its images, with a dipole correction. The crystal's k-mesh is 2×2×1 for its energies, in a primitive cell of 13.6×13.6×15.2 Å, and repeats over at least 10.5 Å for its relaxation. PBE0's exact exchange is cut off at 7 Å in both phases. No larger or smaller molecule was tried in the vapour. Its vibrations weren't calculated, so it has no vapour pressure, and the crystal's stability is untested.", "known_errors": ["In a check against measurements, rev-vdW-DF2 met our marks for enthalpies and temperatures, but missed our mark for changes between like compounds. They're mostly halides, carbonyls, cyclopentadienyls and β-diketonates, with no amide or alkoxide. Some vibrations, single points and gases' shapes were redone after its first scores.", "On 69 measured crystals the enthalpy's mean error was 13% in rev-vdW-DF2, 13% in r²SCAN-D4, 19% in r²SCAN+rVV10 and 11% in PBE0-D4, with biases of +8%, +3%, +17% and +3%. Part of that is the measurements', as two of one compound differ by 13% on average, in the 39 that have several. In rev-vdW-DF2 the change between 92 like pairs was off by 14 kJ/mol (81% of its mean size), with the right sign in 40 of the 53 changes of 10 kJ/mol or more.", "On 29, the kelvins at which a measured pressure is reached were off by 8%, 12%, 8% and 12%, in that order of methods, and the pressures by a mean 1.0, 1.6, 1.0 and 1.7 powers of ten. For the 16 metal-organics, hypothetical packings included, log10 of the calculated pressure over the measured one averaged +1.2, +1.9, +0.1 and +2.4, and 9 M(acac)3's entropies of sublimation were 12 to 20% too high, which r²SCAN+rVV10's high enthalpies offset.", "Hypothetical packings were off by 24% in 25 enthalpies and 15% in 6 temperatures, in rev-vdW-DF2. The worst temperature, ZrBr4's, was off by -44%.", "A second DFT program, our DFT code, repeated 44 early crystals' static energies on the same structures. It differed by a mean 1.5% in r²SCAN+rVV10, but was always lower in rev-vdW-DF2: by 4 to 7% for compounds with carbon, and by up to 18% for halides.", "In small crystals, 680 eV (six tested) or finer grids (five) moved the static energies by 0.6% at most. Another 3 Å on the least vacuum and the mesh's least repeat (eleven) moved them by up to 0.3%, or 2% in SbI3. A larger cell for the vibrations moved six crystals' entropies by up to 1.6%, and their lowest optical modes by up to 7%, but in 39 whose first cell had forces of over 0.04 eV/Å it moved the entropy by up to 6%, and in 17 of those a low mode by 10 to 58%. ", "For a random 30 early molecules of over 35 atoms, a longer search of the gas's shapes, from another seed, gained at most 0.6 kJ/mol (0.3% of the static energy). "], "spin": {"net_unpaired_electrons": "0", "about": "No other spin of the crystal's own molecule was calculated."}, "sublimation": [{"change": "W(C12H18)(CO)3, crystal → W(C12H18)(CO)3, gas", "static_energy_kJ_per_mol": {"rev-vdW-DF2": 132.9, "r²SCAN-D4": 125.1, "r²SCAN+rVV10": 142.7, "PBE0-D4": 119.0, "range": "23.7 kJ/mol, 18% of their mean size"}, "enthalpy_at_298_K_kJ_per_mol_guessed_as_2RT_less": {"rev-vdW-DF2": 127.9, "r²SCAN-D4": 120.1, "r²SCAN+rVV10": 137.7, "PBE0-D4": 114.0, "range": "23.7 kJ/mol, 19% of their mean size"}}], "parts_of_the_first_static_energy_kJ_per_mol": {"parting_the_rigid_molecules_in_rev-vdW-DF2": 136.2, "their_relaxing_in_the_gas_in_rev-vdW-DF2": -3.3, "the_D4_term_of_r²SCAN-D4": 66.1, "the_D4_term_of_PBE0-D4": 109.2}, "in_rev-vdW-DF2": {"mean_bonds_Å": {"relaxed_crystal": {"W–C": 2.247}, "gas": {"W–C": 2.235}}, "crystal": {"density_g_per_cm3": 2.038, "short_contacts_between_molecules_Å": {"O···H": 2.36, "C···H": 2.77, "O···C": 3.15}, "space_group": "Pbca", "hall_symbol": "-P 2ac 2ab", "cell_Å_and_degrees": [13.552, 15.201, 13.608, 90.0, 90.0, 90.0], "fractional_sites": "W 0.7640 0.5756 0.3147; O 0.8779 0.6824 0.1538; O 0.8858 0.6734 0.4773; O 0.9216 0.4254 0.3020; C 0.8370 0.6420 0.2158; C 0.8419 0.6361 0.4148; C 0.8652 0.4847 0.3073; C 0.5921 0.7193 0.4265; C 0.5913 0.7163 0.2045; C 0.6265 0.5566 0.5338; C 0.6086 0.5513 0.1016; C 0.6479 0.3877 0.4244; C 0.6569 0.3869 0.2135; C 0.6105 0.6360 0.3690; C 0.6090 0.6343 0.2642; C 0.6269 0.5551 0.4228; C 0.6213 0.5521 0.2119; C 0.6400 0.4744 0.3712; C 0.6404 0.4733 0.2650; H 0.5277 0.7108 0.4750; H 0.6560 0.7363 0.4729; H 0.5760 0.7758 0.3793; H 0.5123 0.7216 0.1852; H 0.6331 0.7141 0.1354; H 0.6123 0.7763 0.2437; H 0.6771 0.5078 0.5651; H 0.6479 0.6213 0.5626; H 0.5521 0.5419 0.5628; H 0.5406 0.5866 0.0814; H 0.6698 0.5844 0.0631; H 0.6024 0.4842 0.0728; H 0.5945 0.3406 0.3932; H 0.7213 0.3573 0.4162; H 0.6320 0.3932 0.5029; H 0.6877 0.3956 0.1398; H 0.5869 0.3509 0.2053; H 0.7078 0.3446 0.2550"}, "gas": {"W(C12H18)(CO)3": {"search": "The learned potential OrbMol-v2 relaxed 32 shaken starts, with any groups turned, and no other isomer tried. DFT relaxed the shape that it has in the crystal's start, and the potential's lowest. The first ended lower, by 0.4 kJ/mol. One ring was then turned halfway to its next atom and it was relaxed again, which gained under 0.3 kJ/mol, if anything.", "ligand_atoms_at_bonding_distance": "W has 9 C", "dipole_D": 8.07, "structure_Å": "W -0.261 -0.259 0.225; O -2.599 -1.931 -1.040; O 0.717 -2.728 1.899; O -2.108 0.712 2.571; C -1.736 -1.330 -0.514; C 0.296 -1.814 1.291; C -1.440 0.294 1.699; C 2.748 -1.327 -1.355; C 0.427 -0.768 -3.160; C 3.092 0.219 1.074; C -1.243 1.554 -2.682; C 1.364 2.613 1.569; C -0.887 3.153 -0.177; C 1.751 -0.237 -1.042; C 0.669 0.058 -1.921; C 1.950 0.562 0.149; C -0.192 1.193 -1.658; C 1.105 1.679 0.411; C 0.006 1.976 -0.485; H 3.769 -0.912 -1.353; H 2.723 -2.140 -0.614; H 2.578 -1.769 -2.341; H 1.014 -0.381 -4.012; H -0.629 -0.752 -3.451; H 0.702 -1.818 -3.008; H 2.855 0.459 2.117; H 3.327 -0.851 1.038; H 4.006 0.772 0.794; H -0.776 1.665 -3.673; H -2.021 0.781 -2.771; H -1.737 2.501 -2.446; H 1.454 3.648 1.203; H 0.549 2.596 2.308; H 2.294 2.370 2.092; H -1.913 2.985 -0.522; H -0.509 4.072 -0.660; H -0.939 3.343 0.901"}}}, "run_times": ["r²SCAN single point on a molecule, to choose its spin, in VASP (37 atoms): 86 s on 16 vCPUs (AMD EPYC).", "rev-vdW-DF2 relaxation of a crystal and its cell in VASP (296 atoms): 3,726 s on 32 vCPUs (AMD EPYC).", "single points on a crystal, up to r²SCAN+rVV10, in VASP (296 atoms): 1,555 s on 32 vCPUs (AMD EPYC).", "single points on a crystal, up to PBE0, in VASP (296 atoms): 12,395 s on 32 vCPUs (AMD EPYC).", "rev-vdW-DF2 single point on a molecule in its crystal's shape, in VASP (37 atoms): 103 s on 16 vCPUs (AMD EPYC).", "a search of a molecule's shapes, with the learned potential OrbMol-v2 (37 atoms): 114 s on 8 vCPUs (Intel Xeon).", "rev-vdW-DF2 relaxation of a molecule in VASP, 3 runs (37 atoms): 1,455 to 2,962 s each on 16 vCPUs (AMD EPYC, Intel Xeon).", "single points on a molecule, up to r²SCAN+rVV10, in VASP (37 atoms): 600 s on 16 vCPUs (AMD EPYC).", "single points on a molecule, up to PBE0, in VASP (37 atoms): 211 s on 16 vCPUs (AMD EPYC)."]}